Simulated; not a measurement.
{"material": "amorphous Ge₂₆Se₄₀Te₃₄", "nominal_atomic_percent": {"Ge": 26.0, "Se": 40.0, "Te": 34.0}, "how_its_cells_were_made": "A learned potential (a NEP) cooled 6 melts of about 100 atoms (starting temperature 1200 K) at 0.7 K/ps, under 0.3 GPa, and another, PET-MAD, annealed them. VASP, in r²SCAN+rVV10 without spin, then relaxed each glass's atoms and volume at 0 K. The melts were cooled under a load, which was chosen to bring six trial glasses near their measured densities. So fast a quench leaves more disorder than a real glass has, and the composition may really crystallise or unmix.", "cell": "Number 1 of 6. One cell's values scatter about the glass's.", "atoms_in_the_cell": {"Ge": 26, "Se": 40, "Te": 34}, "structure": {"method": "A learned potential's quench, last relaxed in r²SCAN+rVV10 by our DFT code.", "cubic_cell_side_angstrom": 14.877, "positions_angstrom": {"Ge": [[3.42, 7.03, 11.89], [7.79, 0.84, 5.14], [3.71, 0.06, 9.61], [9.52, 4.81, 0.09], [10.74, 14.41, 9.05], [1.6, 1.14, 2.92], [7.25, 11.37, 14.33], [6.47, 6.04, 13.53], [13.25, 11.27, 13.4], [0.67, 12.88, 3.91], [10.82, 11.36, 12.91], [5.1, 12.94, 12.18], [3.58, 10.07, 13.78], [14.42, 3.2, 10.9], [11.59, 3.03, 9.64], [2.64, 1.98, 11.76], [13.29, 5.21, 14.21], [12.95, 13.07, 1.11], [5.3, 14.44, 6.45], [5.0, 10.65, 4.41], [8.93, 4.4, 11.53], [6.62, 7.14, 10.1], [0.79, 2.88, 14.72], [10.78, 11.18, 9.32], [7.17, 8.71, 6.55], [0.29, 8.37, 13.23]], "Se": [[8.54, 6.8, 6.25], [3.66, 9.34, 11.53], [2.97, 2.16, 14.12], [7.31, 0.47, 7.44], [4.49, 6.0, 10.02], [4.86, 1.76, 10.83], [10.24, 5.79, 12.93], [14.15, 2.17, 12.99], [1.8, 9.03, 0.08], [7.55, 6.02, 0.79], [13.2, 7.71, 14.36], [9.06, 12.65, 8.67], [9.0, 2.49, 0.09], [13.4, 13.78, 3.3], [6.66, 13.49, 0.42], [5.7, 0.2, 4.2], [5.13, 8.45, 5.33], [1.78, 3.71, 10.33], [14.62, 1.43, 1.42], [7.16, 7.91, 12.28], [6.87, 3.91, 12.57], [14.55, 10.13, 11.78], [2.43, 13.82, 2.65], [12.85, 4.93, 10.44], [3.56, 0.88, 7.41], [9.95, 2.3, 11.22], [0.59, 5.09, 0.55], [10.13, 9.89, 11.2], [4.82, 12.89, 9.81], [6.9, 11.42, 12.01], [3.26, 10.43, 2.75], [12.48, 12.73, 9.79], [3.29, 2.58, 2.34], [1.08, 6.56, 11.9], [4.15, 6.12, 13.98], [0.62, 1.42, 5.13], [6.82, 9.2, 8.88], [1.67, 14.85, 10.83], [13.39, 1.48, 9.6], [3.19, 12.38, 13.48]], "Te": [[5.64, 9.58, 0.47], [8.57, 7.04, 3.68], [1.73, 8.64, 7.59], [1.78, 4.81, 3.69], [12.54, 2.56, 5.93], [10.39, 13.96, 0.75], [1.09, 10.33, 4.1], [9.54, 10.28, 0.03], [6.1, 4.37, 4.05], [11.11, 8.02, 3.41], [8.62, 10.89, 5.67], [7.23, 11.19, 3.24], [13.13, 10.89, 6.22], [14.34, 13.58, 13.9], [0.72, 13.94, 6.28], [11.61, 4.94, 1.62], [10.25, 13.91, 12.86], [11.3, 9.3, 7.56], [6.11, 0.18, 13.27], [10.35, 3.38, 7.4], [5.25, 5.15, 6.55], [9.79, 14.12, 4.45], [8.53, 3.18, 4.29], [11.79, 14.68, 6.26], [2.73, 4.09, 6.17], [10.9, 10.76, 3.66], [0.3, 10.97, 8.14], [13.28, 5.99, 6.33], [11.31, 1.93, 1.16], [8.49, 5.55, 9.24], [4.73, 11.89, 6.68], [14.78, 6.95, 4.31], [0.07, 6.78, 8.58], [13.19, 10.49, 1.08]]}}, "density": {"method": "The volume that VASP's r²SCAN+rVV10 gave after the learned potential's quench.", "known_error": "It was about 4% under the measured density in 32 chalcogenide glasses and films.", "g_per_cm3": 4.73}, "thermal_conductivity": {"method": "Calculated by the harmonic theory of Allen and Feldman, in r²SCAN+rVV10 without spin, by our plane-wave PAW DFT code. That relaxed the cell's atoms again at its volume, to 0.003 eV/Å, and found its force constants by perturbation theory, at 300 eV and Γ. They were interpolated to 4×4×4 wavevectors. The long-ranged forces of the Born charges are left out in this cell, where the filled and empty levels at that k-point, which may be a defect's, lie within 0.5 eV, and the levels there are smeared by 0.05 eV. A mode's diffusivity sums its couplings to the others by the heat flux, and we gave that sum's delta function a Gaussian's standard deviation of 0.34 meV, which is four spacings of the lower half of the modes. The modes have Bose–Einstein statistics, and the structure is frozen at every temperature. Anharmonicity, the long free paths of sound waves, any electrons' heat and a film's interfaces are left out.", "known_error": "It usually reads low, and it failed its check on changes. For about 35 chalcogenide glasses and films at room temperature, it gave a median of about 0.75 of the measured value, and 0.6 to 1.15 for eight in ten. Most bulk selenides read about 0.7, as did Ge₂Sb₂Te₅, the best-measured film, while one laboratory's films and two Te-rich glasses mostly read high. It followed the changes among bulk Ge–Ga–Se glasses, but among like tellurides it did worse than assuming none. Other temperatures are unchecked, and many such glasses soften or crystallise below 600 K.", "cautions": ["Some of these results are doubtful; see the notes after them."], "at_300_k_w_per_m_k": 0.13, "along_x_y_and_z_at_300_k_w_per_m_k": [0.133, 0.14, 0.118], "by_temperature_w_per_m_k": {"100 K": 0.121, "150 K": 0.126, "200 K": 0.129, "250 K": 0.13, "300 K": 0.13, "400 K": 0.131, "500 K": 0.131, "600 K": 0.132}, "notes_on_the_results": {"cautions": ["In this cell, some interpolated modes away from Γ are imaginary, and are left out."]}}, "run_times": ["r²SCAN+rVV10 relaxation, perturbation theory and Allen–Feldman sums in our DFT code (100 atoms): 2,680 s on 16 vCPUs (AMD EPYC)."]}